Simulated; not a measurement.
{"formula": "Fe2PtO", "space_group": "C2", "property": "Bader charges", "method": {"name": "r²SCAN, with Bader's analysis of the density", "program": "our DFT code", "known_error": "In our tests on over 100 crystals, our DFT code's and VASP's mean charges of an element differed by 0.01 e in the median, and by about 0.3 e at most, in perchlorates, where our DFT code's match a calculation with all the electrons."}, "notes": ["Sites are numbered by element in the order of the structure's list, and are given only where an element's atoms differ by 0.05 e or more.", "A Bader charge is not an oxidation state: in a salt it's usually smaller, and in an alloy it also counts how the atoms share the space.", "Our own script averages the atoms' charges, and gives any maximum of the density on a bond between two like atoms of a non-metal or metalloid to those atoms.", "Electrons between the atoms, as in an electride, count as an atom's unless the density has a maximum there.", "The values leave out spin–orbit coupling.", "The remaining notes are on the crystal's structure and ground state.", "r²SCAN can give a metal moments that are too large, or that the real one lacks, and can choose the wrong order."], "structure": {"cell": {"a": 7.548, "b": 6.978, "c": 5.186, "beta": 127.19}, "sites": [["Fe", "4c", 0.1455, 0, 0.4584], ["Fe", "4c", 0.2275, 0.3484, 0.9194], ["Pt", "2a", 0, 0.5754, 0], ["Pt", "2b", 0, 0.6683, 0.5], ["O", "2a", 0, 0.988, 0], ["O", "2b", 0, 0.224, 0.5]], "relaxed_in": "r²SCAN", "starting_structure": "a calculated one from the Alexandria database"}, "values": {"mean_charges_e": {"Fe": 1.1, "Pt": -0.95, "O": -1.25}, "charges_of_unlike_sites_e": {"Fe1": 1.06, "Fe2": 1.13, "Pt1": -0.98, "Pt2": -0.92}, "mean_basin_volumes_Å3": {"Fe": 10.7, "Pt": 21.7, "O": 11.4}}, "ground_state": {"method": "r²SCAN", "program": "our DFT code", "energy_above_hull_meV_per_atom": 380, "magnetic_order": "ferromagnetic"}, "notes_on_the_results": {"notes": ["The remaining notes are on the crystal's structure and ground state.", "The crystal's relaxation began in space group I-42d with 8 atoms in the primitive cell, and didn't keep that symmetry."]}, "run_times": {"this_property": ["Our DFT code, r²SCAN single point with Bader charges (16 atoms, 405 k-points, spin-polarised): 2.7 min on 16 vCPUs (AMD EPYC)."]}}